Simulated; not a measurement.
{"formula": "Mg14MnCrO16", "space_group": "Pmmm", "property": "relaxed structure and formation energy", "method": {"name": "r²SCAN+U (U = 1.7 eV on Mn and 1 eV on Cr)", "program": "dft", "known_error": "On oxides and halides with a U in our tests, it missed measured formation enthalpies by 0.03 eV per atom and volumes by 1% on average. Its competing phases and elements may have used any of our builds. Put on one zero, their energies agreed within 0.13 meV per atom in nine of ten, but about one magnetic run in fifty ended in another state."}, "notes": ["A learned potential took the relaxation's first steps, and DFT finished it. No distortion of lower symmetry was looked for, except any that an order of spins or orbitals brings, so the crystal may be unstable against one.", "The hull is built from a list of measured and predicted phases of these elements, in the same method. Most of those were relaxed by a learned potential and then loosely by DFT, which in a few left the potential's cell as it was.", "The energies of the metals with a U, and of O₂, F₂ and Cl₂, each have a shift that is fitted to measured formation enthalpies.", "A label such as Mg1 counts that element's sites, in the structure's order.", "The formation energy is relative to hcp Mg, Mn's fitted energy, Cr's fitted energy and O₂'s fitted energy.", "In our tests on oxides, the gap in r²SCAN with a U missed measured ones by 0.5 eV on average, and was about as often too wide as too narrow.", "r²SCAN+U can choose the wrong magnetic order, or give one to a crystal that really has none."], "caution": "Some of these results are doubtful; see the notes after them.", "values": {"formation_energy_eV_per_atom": -2.875, "energy_above_hull_meV_per_atom": 47, "band_gap_eV": 1.49, "density_g_per_cm3": 3.83, "volume_Å3_per_atom": 9.52, "magnetic_order": "antiferromagnetic", "kind_of_order_is_decided_in_this_method": true, "net_moment_μB_per_formula_unit": 0.0, "dimensions_of_bonding": 3, "is_polar": false, "nearest_neighbours_Å": {"Mg–O": 2.01, "Cr–O": 2.05, "Mn–O": 2.11}, "neighbours": {"Mg1 and Mg2": "6 O at 2.01 to 2.12 Å [MgO₆ octahedron]", "Mg3, Mg4, Mg5, Mg6 and Mg7": "6 O at 2.09 to 2.18 Å [MgO₆ octahedron]", "Mn": "6 O (2 at 2.11, 2 at 2.16 and 2 at 2.20 Å) [MnO₆ octahedron]", "Cr": "6 O (2 at 2.05, 2 at 2.11 and 2 at 2.27 Å) [CrO₆ octahedron, uneven bonds]", "O1, O3, O5 and O9": "6 Mg at 2.09 to 2.15 Å", "O2": "2 Mn at 2.11 Å and 4 Mg (2 at 2.12 and 2 at 2.16 Å)", "O4": "4 Mg (2 at 2.09 and 2 at 2.18 Å) and 2 Cr at 2.11 Å", "O6": "1 Cr at 2.05 Å, 4 Mg (2 at 2.11 and 2 at 2.17 Å) and 1 Mn at 2.16 Å", "O7": "5 Mg (1 at 2.09, 2 at 2.11 and 2 at 2.12 Å) and 1 Mn at 2.20 Å", "O8": "5 Mg (1 at 2.01, 2 at 2.09 and 2 at 2.11 Å) and 1 Cr at 2.27 Å"}, "shortest_distances_of_other_pairs_Å": {"Mg–Mg": 2.97, "Mg–Cr": 2.97, "Mg–Mn": 2.99}, "lowest_mixture_of_other_formulas": [{"formula": "MgO", "space_group": "Fm-3m", "share_of_atoms": 0.875, "formation_energy_eV_per_atom": -3.047, "structure_is_from": "the Materials Project"}, {"formula": "MnCr2O4", "space_group": "Fd-3m", "share_of_atoms": 0.109, "formation_energy_eV_per_atom": -2.337, "structure_is_from": "the Materials Project"}, {"formula": "Mn", "share_of_atoms": 0.016}], "energy_above_that_mixture_meV_per_atom": 47}, "structure": {"cell": {"a": 4.22, "b": 8.42, "c": 8.57}, "sites": [["Mg", "1a", 0, 0, 0], ["Mg", "1e", 0, 0.5, 0], ["Mg", "2o", 0.5, 0.2501, 0], ["Mg", "2p", 0.5, 0.2518, 0.5], ["Mg", "2s", 0.5, 0, 0.2474], ["Mg", "2t", 0.5, 0.5, 0.2461], ["Mg", "4u", 0, 0.252, 0.2464], ["Mn", "1c", 0, 0, 0.5], ["Cr", "1g", 0, 0.5, 0.5], ["O", "1b", 0.5, 0, 0], ["O", "1d", 0.5, 0, 0.5], ["O", "1f", 0.5, 0.5, 0], ["O", "1h", 0.5, 0.5, 0.5], ["O", "2m", 0, 0.2478, 0], ["O", "2n", 0, 0.257, 0.5], ["O", "2q", 0, 0, 0.2438], ["O", "2r", 0, 0.5, 0.2346], ["O", "4v", 0.5, 0.2498, 0.2512]], "relaxed_in": "r²SCAN+U (U = 1.7 eV on Mn and 1 eV on Cr)", "before_relaxation": {"source": "a calculated one from the Materials Project", "space_group": "Pmmm", "cell": {"a": 4.284, "b": 8.524, "c": 8.656}, "sites": [["Mg", "1a", 0, 0, 0], ["Mg", "1e", 0, 0.5, 0], ["Mg", "2o", 0.5, 0.2504, 0], ["Mg", "2p", 0.5, 0.2513, 0.5], ["Mg", "2s", 0.5, 0, 0.2475], ["Mg", "2t", 0.5, 0.5, 0.2471], ["Mg", "4u", 0, 0.2517, 0.2468], ["Mn", "1c", 0, 0, 0.5], ["Cr", "1g", 0, 0.5, 0.5], ["O", "1b", 0.5, 0, 0], ["O", "1d", 0.5, 0, 0.5], ["O", "1f", 0.5, 0.5, 0], ["O", "1h", 0.5, 0.5, 0.5], ["O", "2m", 0, 0.2483, 0], ["O", "2n", 0, 0.2561, 0.5], ["O", "2q", 0, 0, 0.2436], ["O", "2r", 0, 0.5, 0.2357], ["O", "4v", 0.5, 0.2498, 0.2514]]}}, "notes_on_the_results": {"notes": ["Through its 6 O, each Mg shares edges with 8 to 12 Mg, 0 to 2 Mn and 0 to 2 Cr, and corners with 4 to 6 Mg (Mg–O–Mg 174 to 180°), 0 to 2 Mn and 0 to 2 Cr. Through its 6 O, Mn shares edges with 12 Mg, and corners with 2 Mg, 2 Mn (Mn–O–Mn 180°) and 2 Cr. Through its 6 O, Cr shares edges with 12 Mg, and corners with 2 Mg, 2 Mn and 2 Cr (Cr–O–Cr 180°).", "No other structure of this formula was found to lie lower.", "The lowest calculated mixture of competing phases rests on the fitted energy of Mn, with which that metal's compounds are usually off by 0.1 eV for each of its atoms, and seldom by over 0.3. Alloys and other metal-rich compounds of Mn are left out in r²SCAN+U, and one of them might lower the mixture.", "In rougher runs, whose k-points may differ, another magnetic order lies only 0.2 meV per Mn or Cr atom below the one that is given, and has a gap in r²SCAN+U that is about 0.5 eV narrower.", "Occupations of the d shells' natural orbitals, out of 1 for each spin, with U = 1 eV on Cr and 1.7 eV on Mn: Mn, majority 1.00 × 3, 0.99 × 2 and minority 0.12, 0.10, 0.04 × 3; Cr, majority 1.00, 0.99 × 2, 0.98, 0.24 and minority 0.16, 0.11, 0.07, 0.06 × 2.", "The electrons with a U may settle in several states, and this is the lowest that a search found in this cell.", "Whether the band gap is direct is left open, since the calculated cell, of 64 atoms, is nearly 32 copies of a smaller one, whose bands it folds together."]}, "run_times": {"relaxation_and_ground_state": ["The learned potential PET-OMat, first guess at the structure, which DFT may not use (32 atoms): 10 s on 4 vCPUs (AMD EPYC).", "r²SCAN+U single point, 2 runs (32 atoms, 32 k-points, spin-polarised): 34 to 37 s each on 4 vCPUs (AMD EPYC).", "r²SCAN+U single point, 22 runs (spin-polarised): from 11 s (32 atoms, 72 k-points, light settings) to 2.3 min (128 atoms, 48 k-points) on 16 vCPUs (AMD EPYC), summing to 9.7 min.", "r²SCAN+U search for the lowest filling of the orbitals, 2 runs (spin-polarised, light settings): 25 s (64 atoms, 6 k-points) and 57 s (32 atoms, 8 k-points) on 4 vCPUs (AMD EPYC).", "r²SCAN+U relaxation, 2 runs (spin-polarised): 31 s (32 atoms, 72 k-points, 6 steps) and 86 s (64 atoms, 96 k-points, 7 steps) on 16 vCPUs (AMD EPYC).", "r²SCAN+U single point with band energies, 2 runs (64 atoms, 96 k-points, spin-polarised): 66 s (bands at 20 k-points) and 82 s (bands at 47 k-points) on 16 vCPUs (AMD EPYC).", "Together these used 4.0 vCPU-hours."]}}